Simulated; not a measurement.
{"formula": "MnAu5Zn", "space_group": "P4/mmm", "property": "relaxed structure and formation energy", "method": {"name": "r²SCAN", "program": "dft", "known_error": "On magnetic metals in our tests, it missed measured formation enthalpies by 0.08 eV per atom and volumes by 2% on average. Its competing phases and elements may have used any of our builds. Put on one zero, their energies agreed within 0.13 meV per atom in nine of ten, but about one magnetic run in fifty ended in another state."}, "notes": ["A learned potential took the relaxation's first steps, and DFT finished it. No distortion of lower symmetry was looked for, except any that an order of spins or orbitals brings, so the crystal may be unstable against one.", "The values with spin–orbit coupling rest on a further run, with no atom moved and the spins started along c. All the others leave it out.", "The hull is built from a list of measured and predicted phases of these elements, in the same method. Most of those were relaxed by a learned potential and then loosely by DFT, which in a few left the potential's cell as it was.", "In our tests the cohesive energies of 22 transition metals missed by 0.4 eV per atom on average, and a compound carries its elements' errors in proportion.", "The states at the Fermi level are averaged over about 0.1 eV.", "A label such as Au1 counts that element's sites, in the structure's order.", "The formation energy is relative to antiferromagnetic δ-Mn (lower in r²SCAN than its usual form), fcc Au and hcp Zn.", "Our list of phases has no other structure of this formula, so none was compared.", "r²SCAN can give a metal moments that are too large, or that the real one lacks, and can choose the wrong order."], "caution": "Some of these results are doubtful; see the notes after them.", "structure": {"cell": {"a": 4.172, "c": 7.065}, "sites": [["Mn", "1a", 0, 0, 0], ["Au", "1c", 0.5, 0.5, 0], ["Au", "4i", 0, 0.5, 0.2791], ["Zn", "1d", 0.5, 0.5, 0.5]], "relaxed_in": "r²SCAN", "before_relaxation": {"source": "a calculated one from the Alexandria database", "space_group": "P4/mmm", "cell": {"a": 4.184, "c": 7.247}, "sites": [["Mn", "1a", 0, 0, 0], ["Au", "1c", 0.5, 0.5, 0], ["Au", "4i", 0, 0.5, 0.2772], ["Zn", "1d", 0.5, 0.5, 0.5]]}}, "values": {"formation_energy_eV_per_atom": -0.165, "energy_above_hull_meV_per_atom": 48, "cohesive_energy_eV_per_atom": 3.28, "band_gap_eV": 0.0, "states_at_fermi_level_per_eV_per_atom": 0.3, "unenhanced_sommerfeld_coefficient_mJ_per_K2_per_mol_of_atoms": 0.71, "density_g_per_cm3": 14.92, "volume_Å3_per_atom": 17.57, "magnetic_order": "antiferromagnetic", "kind_of_order_is_decided_in_this_method": true, "net_moment_μB_per_formula_unit": 0.0, "formation_energy_with_spin_orbit_eV_per_atom": -0.171, "band_gap_with_spin_orbit_eV": 0.0, "states_at_fermi_level_with_spin_orbit_per_eV_per_atom": 0.31, "dimensions_of_bonding": 3, "is_polar": false, "nearest_neighbours_Å": {"Au–Zn": 2.61, "Au–Au": 2.87, "Mn–Au": 2.87}, "neighbours": {"Mn": "12 Au (8 at 2.87 and 4 at 2.95 Å) [cuboctahedron]", "Au1": "8 Au at 2.87 Å and 4 Mn at 2.95 Å [cuboctahedron]", "Au2": "2 Zn at 2.61 Å (106° apart), 2 Mn at 2.87 Å and 7 Au (2 at 2.87, 4 at 2.95 and 1 at 3.12 Å)", "Zn": "8 Au at 2.61 Å [cube]"}, "lowest_mixture_of_other_formulas": [{"formula": "Au3Zn", "space_group": "Cmce", "share_of_atoms": 0.571, "formation_energy_eV_per_atom": -0.149, "structure_is_from": "the Materials Project"}, {"formula": "MnAu2", "space_group": "I4/mmm", "share_of_atoms": 0.429, "formation_energy_eV_per_atom": -0.299, "structure_is_from": "the Materials Project"}], "energy_above_that_mixture_meV_per_atom": 48}, "notes_on_the_results": {"notes": ["In its magnetic order, a distortion strains the crystal by up to 0.3%, which is averaged out in the structure that is given."]}, "run_times": {"relaxation_and_ground_state": ["The learned potential PET-OMat, first guess at the structure, which DFT may not use (7 atoms): 7 s on 4 vCPUs (Intel Xeon).", "r²SCAN single point, 9 runs (spin-polarised): from 10 s (7 atoms, 64 k-points) to 35 s (7 atoms, 720 k-points) on 4 vCPUs (Intel Xeon), summing to 3.6 min.", "r²SCAN single point, 4 runs (14 atoms, spin-polarised): from 11 s to 18 s (both of those: 250 k-points, light settings) on 16 vCPUs, summing to 62 s.", "r²SCAN relaxation, 3 runs (spin-polarised): from 10 s (7 atoms, 294 k-points, 6 steps) to 57 s (14 atoms, 360 k-points, 5 steps) on 16 vCPUs, summing to 77 s.", "r²SCAN single point with band energies (14 atoms, 360 k-points, bands at 164 k-points, spin-polarised): 27 s on 16 vCPUs (AMD EPYC).", "r²SCAN single point with density of states (14 atoms, 72 k-points, 576-point k-mesh for the density of states, spin-polarised): 22 s on 16 vCPUs (Intel Xeon).", "r²SCAN+SOC single point with density of states (14 atoms, 72 k-points, 576-point k-mesh for the density of states): 84 s on 16 vCPUs (Intel Xeon).", "Together these used 87 vCPU-minutes."]}}